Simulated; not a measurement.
{"formula": "RaLuFe4O7", "space_group": "P1", "property": "magnetic ground state among collinear orders", "method": {"name": "r²SCAN+U (U = 2.5 eV on Fe)", "program": "dft", "known_error": "On oxides and halides with a U in our tests, it told rightly whether a magnet has a net moment or is an antiferromagnet in 158 of 184, missed measured ordered moments by 0.3 μB on average, and gave an order to 10 of 11 that really have none."}, "notes": ["The moments are spins alone, and a site's is that within a sphere whose radius is about 0.4 of its atom's shortest bond.", "A label such as Fe1 counts that element's sites, in the structure's order.", "The values with spin–orbit coupling rest on a further run, with no atom moved and the spins started along c. All the others leave it out.", "Nearly all the compounds of Ra from which the hull is built are copies of like elements' compounds, so a missing competing phase is likelier than usual.", "In our tests on oxides, the gap in r²SCAN with a U missed measured ones by 0.5 eV on average, and was about as often too wide as too narrow.", "With a U, an order of the d orbitals can distort a crystal far more than it really does."], "caution": "Some of these results are doubtful; see the notes after them.", "values": {"magnetic_order": "antiferromagnetic", "kind_of_order_is_decided_in_this_method": true, "net_moment_μB_per_formula_unit": 0.0, "site_moments_μB": {"Fe1": [3.2, -3.2], "Fe3": [3.25, -3.25], "Fe4": [3.72, -3.72], "Fe2": [3.21, -3.21], "O4": [0.11, -0.11], "O7": [0.12, -0.12], "O5": [0.1, -0.1], "O3": [0.2, -0.2], "O1": [0.11, -0.11]}, "with_spin_orbit": {"sizes_of_spin_moments_μB": {"Fe": {"from": 3.2, "to": 3.72}, "O": {"from": 0.0, "to": 0.2}}}, "without_it_on_the_same_k_points": {"sizes_of_spin_moments_μB": {"Fe": {"from": 3.2, "to": 3.72}, "O": {"from": 0.0, "to": 0.2}}}, "list_of_orders": [{"order": "spins opposed in all of the Fe–Fe pairs at 2.97 Å, all at 3.11 Å, 1/3 at 3.13 Å, all at 3.21 Å, all at 3.24 Å and none at 3.27 Å", "energy_meV_per_magnetic_atom": -65}, {"order": "spins opposed in all of the Fe–Fe pairs at 2.97 Å, all at 3.11 Å, 1/3 at 3.13 Å, all at 3.21 Å, none at 3.24 Å and all at 3.27 Å", "energy_meV_per_magnetic_atom": -63}, {"order": "the ground state's order (spins opposed in all of the Fe–Fe pairs at 2.97 Å, none at 3.11 Å, all at 3.13 Å, all at 3.21 Å, none at 3.24 Å and all at 3.27 Å)", "energy_meV_per_magnetic_atom": -48}, {"order": "spins opposed in all of the Fe–Fe pairs at 2.97 Å, none at 3.11 Å, all at 3.13 Å, all at 3.21 Å, all at 3.24 Å and none at 3.27 Å", "energy_meV_per_magnetic_atom": -42}, {"order": "parallel spins", "energy_meV_per_magnetic_atom": 0}]}, "structure": {"cell": {"a": 6.268, "b": 6.319, "c": 6.358, "alpha": 60.44, "beta": 60.57, "gamma": 89.8}, "sites": [["Ra", "1a", 0, 0, 0], ["Lu", "1a", 0.2427, 0.7546, 0.4971], ["Fe", "1a", 0.1032, 0.378, 0.277], ["Fe", "1a", 0.6191, 0.3618, 0.747], ["Fe", "1a", 0.6221, 0.8861, 0.7459], ["Fe", "1a", 0.628, 0.3737, 0.2383], ["O", "1a", 0.0099, 0.009, 0.5308], ["O", "1a", 0.461, 0.9925, 0.0129], ["O", "1a", 0.4627, 0.4712, 0.503], ["O", "1a", 0.4954, 0.4948, 0.0028], ["O", "1a", 0.5466, 0.0094, 0.4415], ["O", "1a", 0.9807, 0.5636, 0.4622], ["O", "1a", 0.9931, 0.5147, 0.9912]], "relaxed_in": "r²SCAN+U (U = 2.5 eV on Fe)", "starting_structure": "a guess, made by putting other elements into another crystal's structure, with its cell estimated from like compounds, by learned potentials and a fit to DFT's volumes"}, "ground_state": {"method": "r²SCAN+U", "program": "dft", "energy_above_hull_meV_per_atom": 31}, "notes_on_the_results": {"notes": ["By their coarse meshes of k-points, the list's energies can be several meV off.", "The crystal's relaxation began in space group I-4 with 13 atoms in the primitive cell, and didn't keep that symmetry.", "The lowest calculated mixture of competing phases rests on the fitted energy of Fe, with which that metal's compounds are usually off by 0.1 eV for each of its atoms, and seldom by over 0.3. Alloys and other metal-rich compounds of Fe are left out in r²SCAN+U, and one of them might lower the mixture.", "Spins are opposed in all of the Fe1–Fe2 pairs at 2.99 Å and in all of the Fe2–Fe3 pairs at 3.01 Å.", "This is the lowest state found from 27 collinear starts. The list's distances and energies, per Fe, are from rougher runs with fewer k-points, on one structure from earlier in the search, far from the final one. With the two compared states relaxed and with the full k-points, this state lies 60 meV per Fe below parallel spins. The order that is lowest in the list ends 1.3 meV per Fe above this one. The list leaves out further states, from −35 up.", "The electrons with a U may settle in several states, and this is the lowest that a search found in this cell. The orbitals with a U have less symmetry than the starting structure, and the atoms were free to follow. A run that starts from free atoms' orbitals, with high parallel spins, ends instead in a metal. Before DFT's relaxation, which may have begun from a structure that a learned potential had relaxed, that lies 26 meV per atom above the lowest state that a search of the orbitals finds."]}}